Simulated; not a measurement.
{"formula": "K2U2TiSe6", "space_group": "C2/m", "property": "Bader charges", "method": {"name": "r²SCAN+rVV10, with Bader's analysis of the density", "program": "our DFT code", "known_error": "In our tests on over 100 crystals, our DFT code's and VASP's mean charges of an element differed by 0.01 e in the median, and by about 0.3 e at most, in perchlorates, where our DFT code's match a calculation with all the electrons."}, "notes": ["A Bader charge is not an oxidation state: in a salt it's usually smaller, and in an alloy it also counts how the atoms share the space.", "Our own script averages the atoms' charges, and gives any maximum of the density on a bond between two like atoms of a non-metal or metalloid to those atoms.", "Electrons between the atoms, as in an electride, count as an atom's unless the density has a maximum there.", "The values leave out spin–orbit coupling.", "The remaining notes are on the crystal's structure and ground state.", "A partly filled 5f shell has several states in r²SCAN, and a calculation can end in one that is up to 0.1 eV per atom above the lowest, with another gap and another ranking of the magnetic orders.", "The ground state's moments on uranium are the spins alone, without the orbital moments that spin–orbit coupling brings. The real moments on uranium, and their order, may be quite different, or they may vanish.", "r²SCAN puts the filled 5f levels of uranium too high and the empty ones too low, which can close a gap, and then makes its magnetic order unreliable.", "Without a U, r²SCAN+rVV10 can turn an insulating sulfide or selenide with moments into a metal, as r²SCAN did GaV₄S₈ in our tests, though most such metals had no gap in HSE06 either.", "r²SCAN+rVV10 can give a metal moments that are too large, or that the real one lacks, and can choose the wrong order."], "caution": "The crystal's structure or ground state is in some doubt; see the notes after the results.", "structure": {"cell": {"a": 7.069, "b": 12.091, "c": 8.061, "beta": 107.34}, "sites": [["K", "4g", 0, 0.1706, 0], ["U", "4h", 0, 0.3332, 0.5], ["Ti", "2c", 0, 0, 0.5], ["Se", "4i", 0.2457, 0, 0.3007], ["Se", "8j", 0.228, 0.1576, 0.7016]], "relaxed_in": "r²SCAN+rVV10", "starting_structure": "a calculated one from the Alexandria database"}, "values": {"mean_charges_e": {"K": 0.81, "U": 1.91, "Ti": 1.58, "Se": -1.17}, "mean_basin_volumes_Å3": {"K": 22.1, "U": 21.2, "Ti": 11.6, "Se": 37.2}}, "ground_state": {"method": "r²SCAN+rVV10", "program": "our DFT code", "energy_above_hull_meV_per_atom": 33, "magnetic_order": "ferromagnetic", "kind_of_order_is_decided_in_this_method": false}, "notes_on_the_results": {"notes": ["The basins leave out 2% of the cell, where the density is under 0.001 electrons per bohr³.", "The remaining notes are on the crystal's structure and ground state.", "The magnetic order is undecided, since the lowest states are too close to rank with confidence."]}, "run_times": {"this_property": ["Our DFT code, r²SCAN+rVV10 single point with Bader charges (11 atoms, 294 k-points, spin-polarised): 1.8 min on 16 vCPUs (AMD EPYC)."]}}